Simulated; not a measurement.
{"property": "adsorption energy beyond DFT", "adsorbate": "AlMe2Cl", "adsorbate_name": "chlorodimethylaluminium", "adsorbate_formula": "C2H6AlCl", "surface": "bare rutile SnO₂(110)", "series": ["Adsorption of the methylaluminium chlorides on bare rutile SnO₂(110), changing the number of Cl", "Adsorption of compounds of Al on bare rutile SnO₂(110), changing the ligands", "Adsorption of AlMe2Cl on bare oxides, changing the oxide", "Adsorption of AlMe2Cl on the bare (110) faces of rutile oxides, changing the metal", "Adsorption of AlMe2Cl on rutile SnO₂(110), changing how the surface is ended"], "definition": "The energy of the slab with one adsorbate, less those of the relaxed clean slab and the free adsorbate, so that a negative one means binding. It has no zero-point, thermal or spin–orbit term.", "slab": "The slab was cut from the bulk crystal, with 4 trilayers, of which the lowest 2 are held. Its back is bare and relaxed. Its cell has 96 O and 48 Sn, and one adsorbate on one side, which is 0.78 per nm².", "structures": "A value beyond DFT is from single points on r²SCAN+rVV10's lattice and structures, and not at its own minimum. The structure with the adsorbate is the lowest found in which it stays whole, from poses that learned potentials proposed. Its Al is bonded to 1 O of the surface; its Cl is bonded to 1 Sn of the surface.", "methods": {"RPA": "Exact exchange and the RPA's correlation on PBEsol's orbitals, with PAW, cutoffs of 570 eV for the orbitals and 200 eV for the response, and the DFT code's own corrections for that cutoff and for the mesh. It takes the whole slab, without spin, in a cell 28 Å high, with the Γ point, and the free adsorbate in a box. rSE adds renormalised single excitations.", "the functionals": "Plane-wave PAW DFT, with a dipole correction and Gaussian smearing of 0.01 eV, extrapolated to none. r²SCAN+rVV10 relaxed the slabs at a cutoff of 570 eV with the Γ point. rev-vdW-DF2, RPBE-D3, HSE06-D3 and ωB97M-V are self-consistent single points on those structures, at 510 eV (570 for ωB97M-V). D3 is the dftd3 library's, with zero damping for RPBE and Becke–Johnson damping for HSE06. The free adsorbate is in a box, at Γ, relaxed from a conformer that the learned potential OrbMol chose. The DFT code's cutoffs are the middle of a smooth edge, and its single points have its search for lower electronic states. The slab's runs have no spin, and that with the adsorbate was tested for a magnetic state."}, "known_errors": {"the functionals": "Against 25 measured energies of small molecules on bare MgO, TiO₂ and ZnO, r²SCAN+rVV10 passed our check. It missed them by 0.12 eV on average (20% of their mean), always binding too strongly, and changes between like cases by 0.08 eV (23%). The other methods' errors in the energies were 9% in rev-vdW-DF2, 17% in RPBE-D3, 24% in HSE06-D3 and 19% in ωB97M-V. None of those adsorbates had Al or Cl, so this case counts as unchecked. In 76 adsorptions of molecules on silicon and, less often, its oxide and nitride, mostly weak ones, the mean differences from our values corrected to CCSD(T) were 8% (0.05 eV) for r²SCAN+rVV10, 10% for rev-vdW-DF2, 12% for ωB97M-V, 15% for RPBE-D3 and 17% for HSE06-D3. In 70 random cases, two searches that were at least as thorough as this one differed by over 0.05 eV in five (by up to 1.2 eV, or about 50%), and in a sixth only one of them found a minimum with the molecule whole. So a lower structure is missed in a few per cent or more. In 25 cases, 1.3 to 2 times the area moved the energy by 0.02 eV on average (1%), and 0.19 at most. In 27 cases on nine crystalline faces, a slab half as thick again moved it by 0.01 eV on average (1%) and 0.08 at most, but on rutile TiO₂(110) the thickness moved it by up to 0.3 eV (12%)."}, "notes": ["Binding on this face changes with the number of layers. On the bare slab, split water is bound about 0.1 eV (6%) more weakly than with five or six.", "The energies count from a single molecule, but its vapour can be largely dimers or larger clusters, from which it would bind less strongly.", "In r²SCAN+rVV10 the search also met a lower product of a reaction, so the whole adsorbate is at best metastable."], "doubts": ["Some of these results are doubtful; see the notes after them."], "adsorption_energy_eV": {"RPA": null, "r²SCAN+rVV10": -2.97, "rev-vdW-DF2": -2.57, "RPBE-D3": -2.38, "HSE06-D3": -3.06, "ωB97M-V": -3.05}, "why_null": {"RPA": "PBEsol leaves too narrow a gap for these settings."}, "structure": {"about": "In Å, from the slab's nearest atom, with z along the outward normal.", "cell_ang": [[11.709, 0.0, 0.0], [4.018, 10.997, 0.0], [0.0, 0.0, 34.0]], "adsorbate": ["Al -0.43 0.61 1.66", "C -1.72 -0.50 2.59", "H -2.66 -0.65 2.06", "H -1.95 -0.03 3.56", "H -1.33 -1.50 2.80", "C 1.06 1.45 2.59", "H 1.86 0.74 2.80", "H 0.70 1.82 3.56", "H 1.52 2.28 2.06", "Cl -1.77 2.54 1.05"], "nearest_atoms_of_the_slab": ["O 0.00 0.00 0.00", "Sn -1.84 2.64 -1.43", "O 2.70 1.70 -0.05", "O -2.53 -1.96 -0.05", "O -2.45 0.65 -1.42", "O 0.23 2.53 -1.42", "O -3.91 2.72 -1.38", "O -1.22 4.60 -1.38", "Sn -1.27 -1.05 -1.27", "Sn 1.42 0.84 -1.27", "O -3.76 5.37 -0.03"]}, "notes_on_the_results": {"doubts": ["In the product from another start the highest filled level lies on the slab, and in HSE06 is 1.8 eV above that of the clean one, when both are counted from the vacuum on the slab's far side. That is close to the clean one's gap on the relaxations' mesh (2.4 eV), given that a transfer of charge also shifts the bands. So electrons have probably gone into the slab's conduction band. That energy may then depend more than usual on the coverage and the functional, and a self-trapped state, which could be lower, wasn't searched for."]}, "run_times": ["the RPA on PBEsol's orbitals, in the DFT code, 2 runs (144 to 154 atoms): 92 to 110 s each on one H200.", "the RPA on PBEsol's orbitals, for the free adsorbate, in the DFT code (10 atoms): 28 s on one H100."]}